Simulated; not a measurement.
{"formula": "V4MnRu", "space_group": "Cmmm", "property": "altermagnetism and spin splitting", "method": {"name": "r²SCAN", "program": "dft", "known_error": "Its classing of a given order agreed with a second analysis for all 137 antiferromagnets in our tests, so it is as sure as the calculated order and structure."}, "notes": ["The remaining notes are on the crystal's structure and ground state.", "r²SCAN can give a metal moments that are too large, or that the real one lacks, and can choose the wrong order."], "structure": {"cell": {"a": 4.173, "b": 8.96, "c": 4.163}, "sites": [["V", "4i", 0, 0.3331, 0], ["V", "4j", 0, 0.1646, 0.5], ["Mn", "2a", 0, 0, 0], ["Ru", "2c", 0.5, 0, 0.5]], "relaxed_in": "r²SCAN", "starting_structure": "a calculated one from the Alexandria database"}, "values": {"is_altermagnet": false, "largest_spin_moment_within_a_sphere_μB": 1.89}, "ground_state": {"method": "r²SCAN", "program": "dft", "energy_above_hull_meV_per_atom": 42, "magnetic_order": "antiferromagnetic"}, "notes_on_the_results": {"notes": ["In the calculated order, spins are opposed in all of the Mn–V2 pairs at 2.55 Å and in all of the V1–V1 pairs at 2.56 Å. An element's sites are numbered as they come in the structure. The real crystal's pattern can be another.", "It isn't an altermagnet, since a translation takes one spin's atoms to the other's, which makes the two spins' bands the same at every k-point. None of the orders that were searched is one."]}}